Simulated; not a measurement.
{"formula": "Cs2SbF5", "space_group": "Cmcm", "property": "spin–orbit splittings at the band edges", "method": {"name": "r²SCAN with spin–orbit coupling", "program": "dft", "known_error": "In our tests on 11 semiconductors with no atom heavier than tellurium, r²SCAN's split-off energies were typically 5% under the measured ones (in Carrier and Wei, arXiv:cond-mat/0403409), while its gaps are usually too narrow, and its spin splittings have had only one test against measurement (Sakano et al., arXiv:1205.3005)."}, "notes": ["The bands, and so the gap, were made self-consistent with spin–orbit coupling, with no atom moved.", "The crystal has an inversion, which with time reversal keeps every level twofold, so no band's spins are split.", "Coordinates of k are in the reciprocal axes of the conventional cell.", "The remaining notes are on the crystal's structure and ground state.", "The gap of a halide in r²SCAN is typically 25 to 35% too narrow, by our tests."], "structure": {"cell": {"a": 6.643, "b": 14.334, "c": 7.165}, "sites": [["Cs", "4c", 0, 0.0587, 0.25], ["Cs", "4c", 0, 0.7402, 0.25], ["Sb", "4c", 0, 0.411, 0.25], ["F", "4c", 0, 0.2737, 0.25], ["F", "16h", 0.223, 0.3847, 0.0509]], "relaxed_in": "r²SCAN", "starting_structure": "a calculated one from the Materials Project"}, "values": {"r²SCAN_gap_without_the_coupling_eV": 5.39, "r²SCAN_gap_with_the_coupling_eV": 5.36, "valence_top_at": "Γ", "conduction_bottom_at": "near k = (0, 1, 0.23)", "valence_spin_splitting_meV": 0, "valence_spin_splitting_coefficient_α_eV_Å": 0, "conduction_spin_splitting_meV": 0, "conduction_spin_splitting_coefficient_α_eV_Å": 0}, "ground_state": {"method": "r²SCAN", "program": "dft", "energy_above_hull_meV_per_atom": 0, "magnetic_order": "none"}, "notes_on_the_results": {"notes": ["Without the coupling, neither edge is a threefold level that lies clear of the other bands, so no split-off energy is given."]}, "run_times": {"this_property": ["r²SCAN+SOC single point with band energies (16 atoms, 36 k-points, with a search for the band edges over many further k-points): 14 s on 16 vCPUs (AMD EPYC)."]}}